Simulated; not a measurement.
{"formula": "Fe2RuPt9", "space_group": "P4/mmm", "property": "magnetic ground state among collinear orders", "method": {"name": "r²SCAN", "program": "dft", "known_error": "On metals of V to Ni other than oxides and halides in our tests, it told rightly whether a magnet has a net moment or is an antiferromagnet in 82 of 96, made strong magnets' net moments 14% too large on average, and gave moments to 13 of 22 that have no magnetic order. Its competing phases and elements may have used any of our builds. Put on one zero, their energies agreed within 0.13 meV per atom in nine of ten, but about one magnetic run in fifty ended in another state."}, "notes": ["The moments are spins alone, and a site's is that within a sphere whose radius is about 0.4 of its atom's shortest bond.", "The values with spin–orbit coupling rest on a further run, with no atom moved and the spins started along c. All the others leave it out.", "r²SCAN puts the magnetic metals Cr, Fe and Co too low in energy beside many of their compounds, so one that has been made can seem unstable, most of all where that element is among its competing phases.", "Plain r²SCAN's moments in the antiferromagnetic metals that we tested were about right where the measured ones are large, but 1 to 2 μB too high where those are about 2 μB or less. Plain r²SCAN also gives moments, small or large, to many metals that have no magnetic order.", "The magnetic orders were compared without spin–orbit coupling, which is strong on Ru, and can change which is lowest."], "caution": "Some of these results are doubtful; see the notes after them.", "structure": {"cell": {"a": 3.903, "c": 11.65}, "sites": [["Fe", "2g", 0, 0, 0.3343], ["Ru", "1a", 0, 0, 0], ["Pt", "1c", 0.5, 0.5, 0], ["Pt", "2e", 0, 0.5, 0.5], ["Pt", "2h", 0.5, 0.5, 0.3354], ["Pt", "4i", 0, 0.5, 0.1705]], "relaxed_in": "r²SCAN", "starting_structure": "a calculated one from the Alexandria database"}, "values": {"magnetic_order": "antiferromagnetic", "kind_of_order_is_decided_in_this_method": true, "net_moment_μB_per_formula_unit": 0.0, "site_moments_μB": {"Fe": [3.59, -3.59], "Ru": [1.9, -1.9]}, "with_spin_orbit": {"sizes_of_spin_moments_μB": {"Fe": 3.57, "Ru": 1.86}}, "without_it_on_the_same_k_points": {"sizes_of_spin_moments_μB": {"Fe": 3.59, "Ru": 1.93}}, "list_of_orders": [{"order": "the ground state's order (spins opposed in none of the Fe–Fe pairs at 3.84 Å, all at 3.91 Å and none of the Fe–Ru pairs at 3.92 Å)", "energy_meV_per_magnetic_atom": -62}, {"order": "spins opposed in all of the Fe–Fe pairs at 3.84 Å, none at 3.91 Å and all of the Fe–Ru pairs at 3.92 Å", "energy_meV_per_magnetic_atom": -50}, {"order": "spins opposed in all of the Fe–Fe pairs at 3.84 Å, all at 3.91 Å and none of the Fe–Ru pairs at 3.92 Å", "energy_meV_per_magnetic_atom": -32}, {"order": "Fe opposed to Ru (spins opposed in none of the Fe–Fe pairs at 3.84 Å, none at 3.91 Å and all of the Fe–Ru pairs at 3.92 Å)", "energy_meV_per_magnetic_atom": -27}, {"order": "parallel spins", "energy_meV_per_magnetic_atom": 0}]}, "ground_state": {"method": "r²SCAN", "program": "dft", "energy_above_hull_meV_per_atom": 29}, "notes_on_the_results": {"notes": ["By their coarse meshes of k-points, the list's energies can be several meV off.", "Spins are parallel out to 3.86 Å, and opposed in all of the Fe–Fe pairs at 3.90 Å and in all of the Ru–Ru pairs at 3.90 Å. The spins form alternating (110) layers, 2.8 Å apart.", "This is the lowest state found from 15 collinear starts. The list's distances and energies, per Fe or Ru atom, are from rougher runs with fewer k-points, on the structure relaxed from parallel spins. With the two compared states relaxed and with the full k-points, this state lies 62 meV per Fe or Ru atom below parallel spins. The list leaves out further states, from −21 up."]}}